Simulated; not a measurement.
{"defect": "F in place of O", "place": "8.6 Å from the electrode's outer plane at interface 1, in the amorphous Al₂O₃", "stack": "amorphous Al₂O₃ between W(110) electrodes with 6.2 more O per nm²", "series": ["F in place of O, in a stack of amorphous Al₂O₃ between W(110) electrodes with 6.2 more O per nm², by its depth", "Impurities in place of O in the middle of the oxide, in a stack of amorphous Al₂O₃ between W(110) electrodes with 6.2 more O per nm², by the element", "F in place of O in the middle of the oxide, for amorphous Al₂O₃ between electrodes, by the electrode"], "model": "The clean cell has 259 atoms and an area of 114 Å², with sides of 10.4 and 11.0 Å. It repeats the electrode and the oxide with no vacuum, so it's a shorted capacitor with two interfaces, whose outer planes of metal are 19.1 Å apart. The electrode is 5 atomic planes of bcc W(110). It has r²SCAN's lattice. The oxide has 7 O atoms beyond its formula for each interface. So thin a glass lies partly in layers along the electrodes. The learned potential PET-MAD melted the oxide and cooled it over 19 ps to its bulk's density, with springs that kept the electrode whole and the layers from mixing. r²SCAN took the lowest of 3 such stacks, tried 14 local disturbances on it (none of the last round lowered it by over 0.06 eV), and relaxed its atoms and period. It is one model, and a real interface has many structures. A barrier comes from a straight line through the oxide's inner potentials, extended towards the metal, though in a glass they can bend. ", "method": "Plane-wave PAW DFT, with waves that fade out about a cutoff of 510 eV and end at 561, a shifted 2×2×1 k-mesh and 0.2 eV of Gaussian smearing, extrapolated to none. The meta-GGA r²SCAN and the screened hybrid HSE06 each relaxed all the atoms, and the meta-GGA LAK is a single point on r²SCAN's structures. Each functional's last run had a search for lower electronic states, and a free spin unless a note says otherwise. A hybrid gives the oxide the widest gap of these, and is the least suited to the metal. The learned potential PET-MAD relaxed 14 starts at this site. r²SCAN relaxed 3 of the resulting forms, and then the lowest with its ions moved as for a higher and a lower charge. HSE06 began from r²SCAN's lowest, from any near rival of another charge, and with those moves if a level lay near the Fermi level. Before r²SCAN's lowest form was chosen, another learned potential relaxed 64 distortions of the best so far, and r²SCAN relaxed 3 of the new forms that it gave. The lattice is the clean stack's. Every formation energy includes r²SCAN's step to a 4×4×1 mesh, which is −0.00 eV. The oxide's band edges are its bulk's in the same functional, lined up by the potential at its inner atoms. A glass's lie in the tails of its bands. The cell is neutral, so any charge on the defect comes from the electrodes, whose Fermi level sets it. Every value is for this cell's 8.8 × 10¹³ defects per cm², with no correction to a lone defect. Inside the oxide that density favours smaller charges, lowers a positive defect's levels and raises a negative one's. No value has vibrations or temperature.", "known_errors": "Against 10 measured barriers for electrons, in stacks with stoichiometric interfaces, HSE06 was 1.34 eV off on average (42% of their size), mostly too low. That failed our check, as it did no better between like cases than predicting no change. Against 8 measured barriers for electrons, in stacks with oxidised interfaces, HSE06 was 0.80 eV off on average (25% of their size), mostly too low. That failed our check, as it did no better between like cases than predicting no change. A defect's shift of the barrier had the measured sign in 9 of 9 cases in HSE06, as a median over sites, though 7 of those medians were under 0.1 eV. No formation energy or size of a shift was checked. Where this model's barriers differ from a real gate's, a defect inside the oxide can take another charge there, and its energy differs by about its charge times that. In r²SCAN, doubling the cell's area (at one k-point) lowered the formation energies of charged defects inside the oxide by 0.07 to 0.21 eV in HfO₂ (four cases, averaging 3.5% of their mean size) and by 0.4 to 0.5 eV in SiO₂ (three, 23%). It moved two in amorphous Al₂O₃ by −0.1 and +0.7 eV, the second of which had rebuilt the small cell's glass, and two at an interface by up to 0.06 eV. A harder search, from other random starts, agreed within 0.02 eV in 22 of 23 sampled cases, and lowered one O vacancy in a glass by 1.4 eV (23%). Both used only PET-MAD. Further starts from another learned potential lowered 5 of 50 cases by over 0.1 eV, by a median of 0.4 eV (19%) and up to 4.8, and the method says whether this case had those. No search annealed, so a lower form can still be missed, above all in a glass.", "notes": ["By a continuum model that is good to about a factor of two, with a charge of +1 its periodic copies raise the formation energy by roughly 0.1 eV, against a lone defect's between the same electrodes.", "In HSE06 and LAK the program warned that some Bader basins are unstable, as they can be in a metal, so those atoms' charges are less sure."], "conventions": "A formation energy exchanges atoms with F₂ molecules and O₂ molecules. Edges and peaks count from the Fermi level, and the near atoms' places from the defect, with z rising through the oxide from interface 1 to 2. The barrier runs from the Fermi level to the oxide's conduction edge, and HSE06's is for its own relaxed stack. The bands' shift fades towards a far electrode because the two are shorted. A peak is one in the density of Kohn–Sham states on the oxide's atoms near the defect, between −5 and +2.8 eV, and isn't a charge transition level. An orbital of both spins that lay wholly on those atoms would count as two states. The defect's charge state counts from the clean site, and is inferred from the count of electrons, the spin and the electrode's gain of Bader electrons, where those agree. Other charge states are given if they were found within 0.7 eV in r²SCAN, or 0.35 in HSE06. The electrode's gain is a tenth to four fifths of the charge, since the oxide's polarisation offsets part of it, and its outer layer can take part.", "the_site_in_the_clean_stack_in_r²SCAN": [{"atom": "O94", "bonds_angstrom": ["Al 1.75", "Al 1.80", "Al 1.94"], "bader_charge": -1.72}], "formation_energy_eV": {"HSE06": 0.86, "LAK": 0.83, "r²SCAN": 0.89}, "inferred_charge_state": {"HSE06": "+1", "LAK": "+1", "r²SCAN": "+1"}, "other_charge_states_found_eV_higher": {"HSE06": {"0": 0.23}, "LAK": {"0": 0.12}, "r²SCAN": {"0": 0.16}}, "electron_barrier_of_the_clean_interface_eV": {"HSE06": 1.33, "LAK": 1.11, "r²SCAN": 1.11}, "agreement_of_the_functionals": {"formation_energy": "the same sign in all, with a spread of 0.06 eV, or 7% of its mean size"}, "relaxed_structure": {"HSE06": {"bonds_angstrom": {"F260": {"Al146": 1.78, "Al193": 1.86}}, "largest_move_of_a_host_atom_angstrom": {"within 5 Å": 0.42, "beyond": 0.16}, "near_atoms_angstrom": {"F260": [0.0, 0.0, 0.0], "Al146": [0.96, 0.82, 1.25], "Al193": [0.79, 0.68, -1.54], "O175": [1.56, 1.81, -0.12], "O240": [1.5, -0.64, 2.08], "Al108": [-2.59, 0.21, 0.51], "O116": [1.61, -0.83, -1.97], "O84": [-0.63, 0.65, -2.57], "O100": [-2.49, -0.88, -0.99], "O243": [-1.77, 0.52, 2.15], "O199": [-2.33, 1.76, -0.09], "O109": [0.61, 2.03, 2.42], "Al120": [2.14, -2.16, 1.08], "O107": [-0.83, -2.15, -2.43], "O231": [0.65, -3.2, 0.87], "Al127": [-1.97, -0.59, -2.75], "O236": [-1.87, -2.12, 2.06]}}, "r²SCAN": {"bonds_angstrom": {"F260": {"Al146": 1.78, "Al193": 1.86}}, "largest_move_of_a_host_atom_angstrom": {"within 5 Å": 0.42, "beyond": 0.18}}}, "other_minima_without_the_electronic_search": {"HSE06": [{"eV_higher": 0.23, "bonded_to": "two Al", "spin_in_the_oxide_muB": 1.0}], "r²SCAN": [{"eV_higher": 0.16, "bonded_to": "two Al", "spin_in_the_oxide_muB": 1.0}, {"eV_higher": 0.31, "bonded_to": "two Al", "spin_in_the_oxide_muB": 1.0}, {"eV_higher": 0.6, "bonded_to": "two Al"}]}, "electrons": {"HSE06": {"oxide_edges_nearest_the_defect_in_the_clean_stack_eV": {"valence": -4.03, "conduction": 1.4}, "those_edges_as_the_layer_of_defects_shifts_them_eV": {"valence": -4.62, "conduction": 0.82}, "peaks_that_it_adds_in_that_gap": "none found", "bader_electrons_gained_by_the_electrode": 0.47, "bader_charges": {"F260": -0.93, "Al146": 2.57, "Al193": 2.58}, "their_changes_from_the_clean_stack": {"Al146": 0.01, "Al193": 0.01}, "spin_on_the_near_atoms_muB": 0.0, "shift_of_the_oxide's_bands_eV_by_distance_from_that_interface": {"4 Å": -0.25, "6 Å": -0.48, "10 Å": -0.57, "13 Å": -0.46, "15 Å": -0.23}}, "LAK": {"oxide_edges_nearest_the_defect_in_the_clean_stack_eV": {"valence": -3.31, "conduction": 1.17}, "those_edges_as_the_layer_of_defects_shifts_them_eV": {"valence": -3.87, "conduction": 0.62}, "peaks_that_it_adds_in_that_gap": "none found", "bader_electrons_gained_by_the_electrode": 0.5, "bader_charges": {"F260": -0.93, "Al146": 2.59, "Al193": 2.6}, "their_changes_from_the_clean_stack": {"Al146": 0.01, "Al193": 0.01}, "spin_on_the_near_atoms_muB": 0.0, "shift_of_the_oxide's_bands_eV_by_distance_from_that_interface": {"4 Å": -0.23, "6 Å": -0.45, "10 Å": -0.55, "13 Å": -0.45, "15 Å": -0.23}}, "r²SCAN": {"oxide_edges_nearest_the_defect_in_the_clean_stack_eV": {"valence": -3.2, "conduction": 1.17}, "those_edges_as_the_layer_of_defects_shifts_them_eV": {"valence": -3.75, "conduction": 0.62}, "peaks_that_it_adds_in_that_gap": "none found", "bader_electrons_gained_by_the_electrode": 0.46, "bader_charges": {"F260": -0.93, "Al146": 2.58, "Al193": 2.59}, "their_changes_from_the_clean_stack": {"Al146": 0.01, "Al193": 0.01}, "spin_on_the_near_atoms_muB": 0.0, "shift_of_the_oxide's_bands_eV_by_distance_from_that_interface": {"4 Å": -0.22, "6 Å": -0.44, "10 Å": -0.54, "13 Å": -0.45, "15 Å": -0.22}}}, "run_times": ["search of the defect's forms with the learned potential PET-MAD (259 atoms): 220 s on 16 vCPUs (Intel Xeon).", "relaxation with r²SCAN (259 atoms): 66 s on 16 vCPUs (AMD EPYC).", "single point with r²SCAN, 5 runs (259 atoms): 133 to 1,208 s each on 32 vCPUs (AMD EPYC, AMD EPYC 9755, Intel Xeon).", "relaxation with r²SCAN, 8 runs (259 atoms): 286 to 1,116 s each on 32 vCPUs (AMD EPYC 9755, Intel Xeon).", "relaxations with a learned potential, and not DFT (259 atoms): 19 s on one shared H100.", "single point with HSE06, 2 runs (259 atoms): 111 to 115 s each on one H200.", "relaxation with HSE06 (259 atoms): 29 s on one H200.", "relaxation with HSE06, 2 runs (259 atoms): 1,211 to 1,629 s each on 60 vCPUs (Intel Xeon).", "single point with HSE06, 2 runs (259 atoms): 129 to 151 s each on one H100.", "single point with LAK, 3 runs (259 atoms): 511 to 1,327 s each on 32 vCPUs (AMD EPYC, AMD EPYC 9755, Intel Xeon)."]}